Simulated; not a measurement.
{"formula": "TbBi2O4Cl", "space_group": "P4/mmm", "property": "phonon spectrum", "method": {"name": "harmonic phonons by finite displacements in r²SCAN", "program": "Our DFT code for the forces and phonopy 4.13 for the interpolation, with our own scripts for the force constants and sums", "known_error": "In our tests of r²SCAN on insulators without moments, the highest optical frequency at Γ, without any longitudinal shift, was typically 1.3% from the measured one (91 crystals) and the entropy at 298 K 1.2% (62), with nine in ten within about 6 and 4%, but one soft polar mode was 30% too low."}, "notes": ["The force constants are from frozen waves at 7 distinct wavevectors, on a superlattice that is at least 10 Å across.", "The LO–TO splitting is from Born charges and ε∞ found by perturbation theory in our DFT code with r²SCAN.", "The sums over the modes are given whether or not the crystal survives to each temperature, and leave out anharmonicity and thermal expansion.", "The sums also lack the part of the 4f electrons that are held in the core.", "An instability between the calculated wavevectors could be missed, as could a weak one to a uniform strain.", "The Debye temperature is that of a Debye spectrum with the same mean frequency, and can lie far from the usual one, which rests on the sound waves.", "The dispersion's lines are in the reciprocal axes of the conventional cell, and run from Γ up to the wave that doubles the primitive cell. A point with * is interpolated, which is least sure for the lowest branches, and can make a real mode imaginary. At ζ = 0 the longitudinal modes have their shift for that direction.", "The vibrations are calculated without spin–orbit coupling, which can shift them with such heavy atoms.", "Our tests of these vibrations against measurement had no crystal with a partly filled 4f shell in the core.", "The remaining notes are on the crystal's structure and ground state.", "Tb is calculated as trivalent, with its 4f electrons held in the core, so their moment and levels are left out. Its PAW file is pslibrary's, regenerated with an added f projector that was set by agreement with VASP.", "Tb's filled 4f level can really lie above the anions' bands, and narrow the gap greatly.", "The gap in r²SCAN is typically 20 to 30% too narrow, by our tests.", "With spin–orbit coupling a gap in r²SCAN is usually too narrow, so it needn't be nearer the real one than the gap without.", "The ground state's values with spin–orbit coupling are our DFT code's without it, plus the changes that VASP finds in r²SCAN, since our DFT code can't add it with our PAW files that hold 4f electrons in the core."], "caution": "The crystal's structure or ground state is in some doubt; see the notes after the results.", "values": {"has_imaginary_modes": false, "highest_frequency_cm-1": 588, "optical_frequencies_at_gamma_cm-1": [58, 58, 92, 92, 107, 109, 109, 125, 200, 277, 277, 284, 284, 316, 430, 434, 466, 466, 471, 471, 549], "frequencies_at_zone_boundary_cm-1": {"Z": [20, 20, 43, 56, 56, 92, 92, 108, 108, 108, 169, 199, 277, 277, 285, 285, 317, 434, 466, 466, 471, 471, 535, 548], "X": [68, 70, 74, 93, 101, 103, 108, 108, 126, 148, 171, 175, 254, 378, 384, 393, 396, 409, 414, 425, 449, 492, 505, 522], "R": [69, 69, 82, 89, 103, 105, 106, 107, 126, 140, 174, 176, 255, 378, 385, 394, 397, 409, 414, 424, 448, 497, 504, 518], "M": [100, 100, 111, 114, 119, 128, 128, 131, 137, 137, 186, 186, 200, 218, 257, 283, 298, 298, 385, 385, 473, 548, 557, 588], "A": [101, 101, 116, 116, 121, 122, 126, 126, 137, 137, 186, 186, 200, 218, 257, 283, 298, 298, 384, 384, 475, 547, 568, 580]}, "dispersion_cm-1": {"(ζ, 0, 0)": {"ζ = 0": [0, 0, 0, 58, 58, 92, 107, 109, 109, 120, 125, 200, 277, 284, 284, 316, 424, 430, 434, 466, 471, 471, 547, 549], "ζ = 1/8*": [17, 32, 49, 61, 72, 93, 106, 109, 112, 122, 133, 190, 287, 292, 294, 322, 424, 424, 430, 463, 468, 475, 540, 548], "ζ = 1/4*": [41, 56, 67, 84, 94, 96, 105, 108, 115, 130, 152, 177, 280, 316, 323, 347, 415, 420, 428, 455, 458, 484, 528, 540], "ζ = 3/8*": [63, 68, 68, 93, 102, 102, 107, 108, 124, 141, 168, 171, 262, 354, 362, 370, 405, 412, 437, 439, 440, 490, 513, 528], "ζ = 1/2": [68, 70, 74, 93, 101, 103, 108, 108, 126, 148, 171, 175, 254, 378, 384, 393, 396, 409, 414, 425, 449, 492, 505, 522]}, "(ζ, ζ, 0)": {"ζ = 0": [0, 0, 0, 58, 58, 92, 107, 109, 109, 120, 125, 200, 277, 284, 284, 316, 424, 430, 434, 466, 471, 471, 547, 549], "ζ = 1/8*": [27, 34, 70, 73, 75, 98, 104, 106, 123, 125, 134, 185, 265, 270, 314, 333, 422, 423, 436, 457, 458, 487, 537, 553], "ζ = 1/4*": [62, 66, 90, 99, 101, 107, 109, 110, 130, 153, 157, 167, 236, 259, 292, 342, 383, 406, 431, 440, 442, 525, 528, 564], "ζ = 3/8*": [91, 95, 100, 103, 113, 121, 121, 124, 129, 152, 177, 179, 220, 247, 261, 313, 315, 330, 401, 407, 465, 541, 551, 580], "ζ = 1/2": [100, 100, 111, 114, 119, 128, 128, 131, 137, 137, 186, 186, 200, 218, 257, 283, 298, 298, 385, 385, 473, 548, 557, 588]}, "(0, 0, ζ)": {"ζ = 0": [0, 0, 0, 58, 58, 92, 92, 109, 109, 125, 161, 200, 277, 277, 284, 284, 316, 434, 466, 466, 471, 471, 534, 549], "ζ = 1/8*": [8, 8, 15, 58, 58, 92, 92, 109, 109, 123, 162, 200, 277, 277, 284, 284, 316, 434, 466, 466, 471, 471, 534, 549], "ζ = 1/4*": [14, 14, 29, 57, 57, 92, 92, 109, 109, 117, 165, 200, 277, 277, 284, 284, 316, 434, 466, 466, 471, 471, 534, 549], "ζ = 3/8*": [19, 19, 39, 56, 56, 92, 92, 108, 108, 111, 168, 199, 277, 277, 285, 285, 317, 434, 466, 466, 471, 471, 534, 549], "ζ = 1/2": [20, 20, 43, 56, 56, 92, 92, 108, 108, 108, 169, 199, 277, 277, 285, 285, 317, 434, 466, 466, 471, 471, 535, 548]}}, "density_of_states": {"bin_width_cm-1": 40, "percent_of_modes": [1, 8, 24, 10, 7, 1, 5, 6, 5, 4, 9, 6, 3, 8, 1]}, "mean_frequency_cm-1": 259, "mean_frequency_by_element_cm-1": {"Tb": 132, "Bi": 115, "O": 397, "Cl": 116}, "debye_temperature_of_the_mean_frequency_K": 496, "widest_gap_cm-1": 0, "zero_point_energy_meV_per_atom": 48.1, "vibrational_free_energy_meV_per_atom": {"50 K": 48, "100 K": 44, "200 K": 29, "298 K": 5, "600 K": -108, "1000 K": -316}, "vibrational_entropy_J_per_K_mol_atoms": {"50 K": 3.0, "100 K": 9.1, "200 K": 19.5, "298 K": 27.4, "600 K": 43.4, "1000 K": 55.8}, "isochoric_heat_capacity_J_per_K_mol_atoms": {"50 K": 6.0, "100 K": 11.7, "200 K": 18.3, "298 K": 21.3, "600 K": 23.9, "1000 K": 24.5}, "isochoric_specific_heat_at_298_K_J_per_g_K": 0.251, "mean_on_site_force_constant_N_per_m": {"Tb": 197, "Bi": 220, "O": 160, "Cl": 30}, "rms_displacement_along_one_axis_at_298_K_Å": {"Tb": 0.076, "Bi": 0.075, "O": 0.084, "Cl": 0.132}, "rms_displacement_along_one_axis_at_0_K_Å": {"Tb": 0.031, "Bi": 0.03, "O": 0.055, "Cl": 0.065}, "rms_displacement_by_axis_at_298_K_Å": {"Tb": {"c": 0.087, "perpendicular to c": 0.069}, "Bi": {"c": 0.077, "perpendicular to c": 0.074}, "O": {"c": 0.094, "perpendicular to c": 0.078}, "Cl": {"c": 0.137, "perpendicular to c": 0.13}}}, "structure": {"cell": {"a": 3.868, "c": 8.989}, "sites": [["Tb", "1a", 0, 0, 0], ["Bi", "2h", 0.5, 0.5, 0.2776], ["O", "4i", 0, 0.5, 0.1547], ["Cl", "1b", 0, 0, 0.5]], "relaxed_in": "r²SCAN", "starting_structure": "a measured one from the Crystallography Open Database"}, "ground_state": {"method": "r²SCAN", "program": "our DFT code", "energy_above_hull_meV_per_atom": 0, "magnetic_order_without_4f_moments": "none"}, "notes_on_the_results": {"notes": ["The optical frequencies at Γ are without the shift of the longitudinal modes, which takes none above the highest.", "The zone's boundary is listed only where a wave doubles the cell. The softest mode there has 68% of its kinetic energy on Bi and 23% on Tb, and moves the atoms mostly perpendicular to c.", "The spectrum has no gap wider than 6 cm⁻¹.", "The remaining notes are on the crystal's structure and ground state.", "The ground state's band edges weren't searched for again with spin–orbit coupling, so its gap with that may be too wide."]}, "run_times": {"this_property": ["Our DFT code, r²SCAN single point, 9 runs (8 atoms, 256 k-points): 10 to 30 s each on 4 vCPUs (AMD EPYC), summing to 3.8 min.", "Our DFT code, r²SCAN single point, 24 runs: from 16 s (16 atoms, 128 k-points) to 46 s (32 atoms, 64 k-points) on 16 vCPUs (AMD EPYC), summing to 10 min.", "Our DFT code, r²SCAN DFPT permittivity and Born charges with their ground state (8 atoms, 100 k-points, 400-point k-mesh for the field's response in a reduced basis, 1,176-point k-mesh for the sum of the electric susceptibility): 1.9 min on 4 vCPUs (AMD EPYC).", "phonopy, phonon spectrum and thermal properties from given force constants (8 atoms): 2 s on 4 vCPUs (AMD EPYC).", "phonopy, phonon density of states from given force constants (8 atoms): 2 s on 4 vCPUs (AMD EPYC).", "phonopy, phonon dispersion from given force constants (8 atoms): 2 s on 4 vCPUs (AMD EPYC).", "Together these used 3.2 vCPU-hours."]}}